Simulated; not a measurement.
{"formula": "NiAu2GaO4", "space_group": "P-3m1", "property": "Bader charges", "method": {"name": "r²SCAN+U (U = 2.4 eV on Ni), with Bader's analysis of the density", "program": "our DFT code", "known_error": "In our tests on over 100 crystals, our DFT code's and VASP's mean charges of an element differed by 0.01 e in the median, and by about 0.3 e at most, in perchlorates, where our DFT code's match a calculation with all the electrons."}, "notes": ["Sites are numbered by element in the order of the structure's list, and are given only where an element's atoms differ by 0.05 e or more.", "A Bader charge is not an oxidation state: in a salt it's usually smaller, and in an alloy it also counts how the atoms share the space.", "Our own script averages the atoms' charges, and gives any maximum of the density on a bond between two like atoms of a non-metal or metalloid to those atoms.", "Electrons between the atoms, as in an electride, count as an atom's unless the density has a maximum there.", "The values leave out spin–orbit coupling.", "The remaining notes are on the crystal's structure and ground state.", "r²SCAN+U can choose the wrong magnetic order, or give one to a crystal that really has none."], "caution": "The crystal's structure or ground state is in some doubt; see the notes after the results.", "structure": {"cell": {"a": 2.99, "c": 12.189}, "sites": [["Ni", "1a", 0, 0, 0], ["Au", "2d", "1/3", "2/3", 0.2463], ["Ga", "1b", 0, 0, 0.5], ["O", "2d", "1/3", "2/3", 0.0827], ["O", "2d", "1/3", "2/3", 0.4184]], "relaxed_in": "r²SCAN+U (U = 2.4 eV on Ni)", "starting_structure": "a calculated one from the Open Quantum Materials Database"}, "values": {"mean_charges_e": {"Ni": 1.4, "Au": 0.52, "Ga": 1.99, "O": -1.11}, "charges_of_unlike_sites_e": {"O1": -0.99, "O2": -1.23}, "mean_basin_volumes_Å3": {"Ni": 8.0, "Au": 18.4, "Ga": 7.0, "O": 10.6}}, "ground_state": {"method": "r²SCAN+U", "program": "our DFT code", "energy_above_hull_meV_per_atom": 3, "magnetic_order": "antiferromagnetic"}, "notes_on_the_results": {"notes": ["The remaining notes are on the crystal's structure and ground state.", "In its magnetic order, a distortion strains the crystal by up to 0.7% and shifts atoms by up to 0.03 Å, which is averaged out in the structure that is given.", "The crystal comes out as a metal with its U, which suits insulators: a U favours moments, and an order of charges or orbitals that would open a gap can be missed."]}, "run_times": {"this_property": ["Our DFT code, r²SCAN+U single point with Bader charges (16 atoms, 576 k-points, spin-polarised): 72 s on 16 vCPUs (AMD EPYC)."]}}